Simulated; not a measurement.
{"formula": "V3GaC2", "space_group": "P6_3/mmc", "property": "phonon spectrum", "method": {"name": "harmonic phonons by finite displacements in r²SCAN", "program": "The DFT code for the forces and phonopy 4.13 for the interpolation, with our own scripts for the force constants and sums", "known_error": "In our tests on crystals that r²SCAN makes metals without moments, the entropy at 298 K was typically 2% from the measured one and at worst 13% too low (13 crystals), the highest optical frequency at Γ, without any longitudinal shift, typically 4% and at worst 14% (14), and the zone's boundary wasn't tested."}, "notes": ["The force constants are from frozen waves at 8 distinct wavevectors, on a superlattice that is at least 11 Å across.", "The electrons are smeared by 0.15 eV, which weakens any anomaly that comes from the Fermi surface.", "The sums over the modes are given whether or not the crystal survives to each temperature, and leave out anharmonicity, thermal expansion and the electrons' part.", "The k-points can move a metal's low modes far: in our tests a denser mesh raised one by half in one metal, and made a large imaginary one real in another.", "An instability that the Fermi surface causes between the calculated wavevectors could be missed, as could a weak one to a uniform strain.", "The Debye temperature is that of a Debye spectrum with the same mean frequency, and can lie far from the usual one, which rests on the sound waves.", "The dispersion's lines are in the reciprocal axes of the conventional cell, and run from Γ up to the wave that doubles the primitive cell. A point with * is interpolated, which is least sure for the lowest branches, and can make a real mode imaginary."], "structure": {"cell": {"a": 2.919, "c": 17.603}, "sites": [["V", "2a", 0, 0, 0], ["V", "4f", "1/3", "2/3", 0.1303], ["Ga", "2b", 0, 0, 0.25], ["C", "4f", "1/3", "2/3", 0.57]], "relaxed_in": "r²SCAN", "starting_structure": "a calculated one, made by putting other elements into a structure from the Materials Project or the Crystallography Open Database and relaxing it with the learned potential PET-OMat"}, "values": {"has_imaginary_modes": false, "highest_frequency_cm-1": 729, "optical_frequencies_at_gamma_cm-1": [83, 83, 88, 88, 117, 117, 127, 156, 177, 177, 184, 184, 232, 245, 245, 252, 252, 287, 311, 377, 378, 603, 603, 639, 639, 640, 640, 652, 652, 653, 653, 698, 701], "frequencies_at_zone_boundary_cm-1": {"A": [47, 47, 47, 47, 72, 72, 110, 110, 110, 110, 180, 180, 180, 180, 202, 202, 249, 249, 249, 249, 302, 302, 378, 378, 603, 603, 640, 640, 640, 640, 653, 653, 653, 653, 699, 699], "M": [102, 102, 159, 161, 192, 194, 239, 242, 253, 254, 261, 261, 276, 277, 278, 282, 305, 306, 319, 326, 335, 336, 371, 373, 596, 598, 622, 623, 637, 637, 649, 650, 691, 691, 728, 729], "L": [102, 102, 160, 160, 193, 193, 241, 241, 253, 253, 261, 261, 277, 277, 279, 279, 306, 306, 322, 322, 336, 336, 373, 373, 597, 597, 622, 622, 637, 637, 650, 650, 691, 691, 728, 728]}, "dispersion_cm-1": {"(ζ, 0, 0)": {"ζ = 0": [0, 0, 0, 83, 83, 88, 88, 117, 117, 127, 156, 177, 177, 184, 184, 232, 245, 245, 252, 252, 287, 311, 377, 378, 603, 603, 639, 639, 640, 640, 652, 652, 653, 653, 698, 701], "ζ = 1/4": [98, 100, 122, 140, 156, 168, 186, 187, 198, 203, 223, 224, 240, 260, 271, 273, 273, 275, 279, 287, 326, 334, 359, 360, 603, 603, 631, 632, 639, 640, 660, 661, 689, 689, 701, 702], "ζ = 1/2": [102, 102, 159, 161, 192, 194, 239, 242, 253, 254, 261, 261, 276, 277, 278, 282, 305, 306, 319, 326, 335, 336, 371, 373, 596, 598, 622, 623, 637, 637, 649, 650, 691, 691, 728, 729]}, "(ζ, ζ, 0)": {"ζ = 0": [0, 0, 0, 83, 83, 88, 88, 117, 117, 127, 156, 177, 177, 184, 184, 232, 245, 245, 252, 252, 287, 311, 377, 378, 603, 603, 639, 639, 640, 640, 652, 652, 653, 653, 698, 701], "ζ = 1/3*": [138, 138, 154, 154, 192, 195, 231, 245, 280, 280, 284, 284, 289, 304, 307, 307, 308, 308, 328, 332, 351, 351, 351, 351, 612, 612, 613, 613, 659, 660, 689, 689, 690, 690, 726, 726], "ζ = 1/2": [102, 102, 159, 161, 192, 194, 239, 242, 253, 254, 261, 261, 276, 277, 278, 282, 305, 306, 319, 326, 335, 336, 371, 373, 596, 598, 622, 623, 637, 637, 649, 650, 691, 691, 728, 729]}, "(0, 0, ζ)": {"ζ = 0": [0, 0, 0, 83, 83, 88, 88, 117, 117, 127, 156, 177, 177, 184, 184, 232, 245, 245, 252, 252, 287, 311, 377, 378, 603, 603, 639, 639, 640, 640, 652, 652, 653, 653, 698, 701], "ζ = 1/4*": [24, 24, 36, 68, 68, 100, 100, 105, 115, 115, 176, 178, 178, 183, 183, 223, 246, 246, 251, 251, 292, 309, 377, 378, 603, 603, 639, 639, 640, 640, 652, 652, 653, 653, 698, 701], "ζ = 1/2": [47, 47, 47, 47, 72, 72, 110, 110, 110, 110, 180, 180, 180, 180, 202, 202, 249, 249, 249, 249, 302, 302, 378, 378, 603, 603, 640, 640, 640, 640, 653, 653, 653, 653, 699, 699]}}, "density_of_states": {"bin_width_cm-1": 40, "percent_of_modes": [0, 0, 5, 7, 7, 7, 15, 12, 9, 3, 0, 0, 0, 0, 1, 13, 10, 8, 2]}, "mean_frequency_cm-1": 382, "mean_frequency_by_element_cm-1": {"V": 290, "Ga": 155, "C": 633}, "debye_temperature_of_the_mean_frequency_K": 733, "widest_gap_cm-1": 218, "branch_groups": [{"branches": 24, "range_cm-1": [0, 378], "kinetic_energy_percent": {"V": 72, "Ga": 25}}, {"branches": 12, "range_cm-1": [596, 729], "kinetic_energy_percent": {"C": 94}}], "zero_point_energy_meV_per_atom": 71.0, "vibrational_free_energy_meV_per_atom": {"50 K": 71, "100 K": 70, "200 K": 63, "298 K": 48, "600 K": -31, "1000 K": -192}, "vibrational_entropy_J_per_K_mol_atoms": {"50 K": 0.6, "100 K": 3.4, "200 K": 10.8, "298 K": 17.5, "600 K": 32.2, "1000 K": 44.2}, "isochoric_heat_capacity_J_per_K_mol_atoms": {"50 K": 1.8, "100 K": 7.0, "200 K": 14.5, "298 K": 18.5, "600 K": 22.9, "1000 K": 24.2}, "isochoric_specific_heat_at_298_K_J_per_g_K": 0.451, "mean_on_site_force_constant_N_per_m": {"V": 277, "Ga": 110, "C": 292}, "rms_displacement_along_one_axis_at_298_K_Å": {"V": 0.051, "Ga": 0.076, "C": 0.057}, "rms_displacement_along_one_axis_at_0_K_Å": {"V": 0.036, "Ga": 0.041, "C": 0.049}, "rms_displacement_by_axis_at_298_K_Å": {"V": {"c": 0.052, "perpendicular to c": 0.051}, "Ga": {"c": 0.057, "perpendicular to c": 0.084}, "C": {"c": 0.06, "perpendicular to c": 0.056}}}, "ground_state": {"method": "r²SCAN", "program": "dft", "energy_above_hull_meV_per_atom": 0, "magnetic_order": "none"}, "notes_on_the_results": {"notes": ["The zone's boundary is listed only where a wave doubles the cell. The softest mode there has 60% of its kinetic energy on V and 30% on Ga, and moves the atoms mostly perpendicular to c."]}, "run_times": {"this_property": ["r²SCAN single point (12 atoms, 1,600 k-points): 66 s on 4 vCPUs (Intel Xeon).", "r²SCAN single point, 47 runs: from 58 s (12 atoms, 1,600 k-points) to 24 min (48 atoms, 400 k-points) on 16 vCPUs, summing to 6.0 h.", "phonopy, phonon spectrum and thermal properties from given force constants (12 atoms): 3 s on 4 vCPUs (AMD EPYC).", "phonopy, phonon density of states from given force constants (12 atoms): 3 s on 4 vCPUs (AMD EPYC).", "phonopy, phonon dispersion from given force constants (12 atoms): 2 s on 4 vCPUs (AMD EPYC).", "Together these used 95 vCPU-hours."]}}